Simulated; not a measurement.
{"formula": "AlTiN2", "space_group": "P4/mmm", "property": "vacancy", "of": {"defect": "Ti vacancy", "charge": 0}, "method": {"name": "r²SCAN supercell, relaxed in a fixed cell", "program": "dft", "known_error": "In 25 pure metals the vacancy's energy was 0.3 eV from the measured one on average and up to 1.1 eV off; no alloy or metallic compound was checked, and of magnetic compounds only two oxides, whose O vacancies were 0.3 and 0.9 eV too high."}, "notes": ["It is in a supercell of 72 atoms that repeats every 9.3 Å.", "In the compound the chemical potential of Ti is at most its element's, and wherever it is lower, the vacancy costs less by as much."], "caution": "The crystal's structure or ground state is in some doubt; see the notes after the results.", "values": {"formation_energy_with_its_atom_put_in_its_element_eV": 1.8, "the_same_with_no_atom_moved_eV": 3.32, "element_as": "ω-Ti (space group P6/mmm, lower in r²SCAN than its usual form)", "change_of_net_moment_muB": 0.0}, "structure": {"cell": {"a": 2.927, "c": 4.204}, "sites": [["Al", "1a", 0, 0, 0], ["Ti", "1d", 0.5, 0.5, 0.5], ["N", "1b", 0, 0, 0.5], ["N", "1c", 0.5, 0.5, 0]], "relaxed_in": "r²SCAN", "starting_structure": "an ordered model of a disordered alloy, made by putting other elements into a structure from the Materials Project or the Crystallography Open Database and relaxing it with the learned potential PET-OMat"}, "ground_state": {"method": "r²SCAN", "program": "dft", "energy_above_hull_meV_per_atom": 267, "magnetic_order": "none"}, "notes_on_the_results": {"notes": ["Relaxing moves the nearest atoms: 6 N by 0.06 Å outwards on average.", "A learned potential (PET-OMat) gave DFT its first guess, and found no other low minimum by pushing the atoms around this vacancy.", "The remaining notes are on the crystal's structure and ground state.", "Another structure of this formula, one from the Materials Project in space group R-3m, lies 50 meV per atom below the crystal."]}, "run_times": {"this_property": ["The learned potential PET-OMat, relaxations of a supercell with a vacancy (71 atoms, 1 defect position): 39 s on 16 vCPUs (AMD EPYC).", "r²SCAN relaxation in a fixed cell, 2 runs (3×3×3 k-mesh): 23 s (71 atoms, 5 steps) and 43 s (72 atoms, 4 steps) on 16 vCPUs (AMD EPYC).", "r²SCAN single point, 5 runs: from 11 s (4 atoms, 4,536 k-points) to 5.5 min (71 atoms, 252 k-points) on 16 vCPUs, summing to 7.5 min.", "r²SCAN single point (4 atoms, 486 k-points): 11 s on 4 vCPUs (AMD EPYC).", "Together these used 2.5 vCPU-hours.", "Its runs, timed or not, include those on the perfect crystal, but not any shared ones behind its element's energy."]}}